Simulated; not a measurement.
{"formula": "Ba2CeNpO6", "space_group": "Fm-3m", "property": "magnetic ordering temperature, exchange couplings and magnons", "method": {"name": "r²SCAN+U (U = 1 eV on Ce and 1 eV on Np) fit to collinear orders' energies, with a classical Monte Carlo", "program": "The DFT code and UppASD 6.0.2", "known_error": "Our tests had too few crystals with such spins to give its error."}, "notes": ["These values belong to the calculated collinear order, which may well not be the real one, and another order would have others.", "The couplings are from the energies of collinear orders, with the relaxed crystal held. 10 runs were made, in cells of up to 40 atoms. The k-meshes have 16 to 36 points.", "The Curie–Weiss temperature is much rougher than an ordering temperature, and can have the wrong sign where couplings compete.", "With the same couplings, quantum spins S would have mean-field and Curie–Weiss temperatures (S + 1)/S times as large as these classical ones.", "With a U the couplings and magnons may still be too strong. Classical spins order too low, which can hide that in the temperature.", "The remaining notes are on the crystal's structure and ground state.", "The ground state's moments on neptunium are the spins alone, without the orbital moments that spin–orbit coupling brings. The real moments on neptunium, and their order, may be quite different, or they may vanish.", "In our tests on UO₂, CeO₂ and CeF₃, the gap in r²SCAN+U was about 1 to 3 eV too narrow (against the measured gaps in Chen and Kaltsoyannis, J. Phys. Chem. C 126, 11426, 2022; Lukens et al., Chemical Science, 2023; and Itoh et al., Journal of Luminescence, 2009).", "With spin–orbit coupling a gap in r²SCAN+U is usually too narrow, so it needn't be nearer the real one than the gap without.", "r²SCAN+U can choose the wrong magnetic order, or give one to a crystal that really has none."], "caution": "The crystal's structure or ground state is in some doubt; see the notes after the results.", "values": {"curie_temperature_K": null}, "structure": {"cell": {"a": 8.887}, "sites": [["Ba", "8c", 0.25, 0.25, 0.25], ["Ce", "4a", 0, 0, 0], ["Np", "4b", 0.5, 0.5, 0.5], ["O", "24e", 0.2507, 0, 0]], "relaxed_in": "r²SCAN+U (U = 1 eV on Ce and 1 eV on Np)", "starting_structure": "a guess, made by putting other elements into another crystal's structure, and relaxing or resizing it with learned potentials"}, "ground_state": {"method": "r²SCAN+U", "program": "dft", "energy_above_hull_meV_per_atom": 45, "magnetic_order": "ferromagnetic", "kind_of_order_is_decided_in_this_method": false}, "notes_on_the_results": {"notes": ["Because of the f moments of Np, none of the figures below is given as a value.", "They are fitted to E = −Σ J e·e over pairs of unit vectors, so a positive J favours parallel spins. There are 2 couplings, out to 8.9 Å, which take in those of longer bonds. Of the couplings, 1 is too small to tell from none, and taken as none. The fit misses the energies by 0.01 meV per spin, where those energies span 0.35 meV per spin. The spins are Np 3.0 μB, by the orders' net moments. Spin–orbit coupling is left out, and the functional describes the f moments of Np badly, so what follows may be far from the truth.", "The chief couplings in meV, each with the first atom's number of such neighbours: Np–Np +0.06 (6 at 8.89 Å).", "All of one atom's couplings add up to: Np +0.35 meV.", "In the model this order is stable against every small turn, so no spiral, canting or other order lies lower.", "In a classical Monte Carlo (UppASD) it orders at 0.99 K, against 1.3 K in mean field. The order's stiffness depends on distant couplings, which stand in for all longer ones, so the Monte Carlo's figure is rough. The Curie–Weiss temperature is +1.3 K for these classical spins.", "Magnons, by UppASD's linear spin-wave theory without anisotropy: their band is 0.46 meV wide, and the stiffness D of ħω = Dq² is 3.0 meV Å². That is an exchange stiffness A of 0.02 pJ/m. But the long waves depend too much on distant couplings for that to be given as a value.", "The remaining notes are on the crystal's structure and ground state.", "The magnetic order is undecided, since the lowest states are too close to rank with confidence.", "The gap depends on the order: in r²SCAN+U and on the same k-points, another state, with opposed spins and no net moment, has a gap that is 0.10 eV wider."]}, "run_times": {"this_property": ["r²SCAN+U single point, 6 runs (spin-polarised): from 68 s (20 atoms, 32 k-points) to 4.8 min (40 atoms, 16 k-points) on 4 vCPUs (Intel Xeon), summing to 13 min.", "r²SCAN+U single point, 4 runs (40 atoms, spin-polarised): from 59 s (18 k-points) to 83 s (16 k-points) on 16 vCPUs (Intel Xeon), summing to 4.6 min.", "UppASD, classical Heisenberg Monte Carlo temperature scan with the model's ground state and spin waves (1 spin and 3 couplings per cell, supercells of some thousands of spins): 21 s on 16 vCPUs (AMD EPYC).", "Together these used 2.2 vCPU-hours."]}}